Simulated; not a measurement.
{"formula": "Y2CoAgC", "space_group": "P4/mmm", "property": "Bader charges", "method": {"name": "r²SCAN, with Bader's analysis of the density", "program": "our DFT code", "known_error": "In our tests on over 100 crystals, our DFT code's and VASP's mean charges of an element differed by 0.01 e in the median, and by about 0.3 e at most, in perchlorates, where our DFT code's match a calculation with all the electrons."}, "notes": ["A Bader charge is not an oxidation state: in a salt it's usually smaller, and in an alloy it also counts how the atoms share the space.", "Our own script averages the atoms' charges, and gives any maximum of the density on a bond between two like atoms of a non-metal or metalloid to those atoms.", "Electrons between the atoms, as in an electride, count as an atom's unless the density has a maximum there.", "The remaining notes are on the crystal's structure and ground state.", "r²SCAN can give a metal moments that are too large, or that the real one lacks, and can choose the wrong order."], "values": {"mean_charges_e": {"Y": 1.7, "Co": -0.27, "Ag": -1.42, "C": -1.71}, "mean_basin_volumes_Å3": {"Y": 15.6, "Co": 17.6, "Ag": 28.9, "C": 13.9}}, "structure": {"cell": {"a": 5.019, "c": 3.637}, "sites": [["Y", "2e", 0, 0.5, 0.5], ["Co", "1a", 0, 0, 0], ["Ag", "1c", 0.5, 0.5, 0], ["C", "1b", 0, 0, 0.5]], "relaxed_in": "r²SCAN", "starting_structure": "a calculated one from the Open Quantum Materials Database"}, "ground_state": {"method": "r²SCAN", "program": "our DFT code", "energy_above_hull_meV_per_atom": 0, "magnetic_order": "antiferromagnetic"}, "run_times": {"this_property": ["Our DFT code, r²SCAN single point with Bader charges (10 atoms, 490 k-points, spin-polarised): 19 s on 16 vCPUs (AMD EPYC)."]}}